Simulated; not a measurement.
{"formula": "RuSb2", "space_group": "Pnnm", "property": "surface energy and band edges", "of": {"face": "(1 1 0)", "termination": "Sb, with Sb at 1.26 Å and 2 Ru at 2.05 Å beneath it as cut"}, "method": {"name": "r²SCAN on a slab, with HSE06 for the band edges that are marked so", "program": "dft", "known_error": "In our tests on ten faces, ionisation energies were on average 0.4 eV off in HSE06 and 0.8 in r²SCAN, and up to 1.1 and 1.7 too low (MgO), and seven faces' affinities 0.3 and 0.4 eV off on average, and up to 0.9 and 1.2; the surface energy is untested."}, "notes": ["The band edges given are the crystal's own.", "The surface stress is rough: in our test on one face of a metal, it went from 0.8 to 1.9 N/m with the mesh and the thickness.", "The cut breaks 6.9 Ru–Sb (2.64 Å) and 6.9 Sb–Sb (2.89 Å) bonds per nm², for the two new faces together.", "The slab is bare and stoichiometric. A learned potential (PET-OMat) chose its cut and starting positions, from which r²SCAN relaxed it, with its middle held. A reconstruction may have been missed.", "The values leave out spin–orbit coupling."], "caution": "Some of these results are doubtful; see the notes after them.", "values": {"surface_energy_J_per_m2": 1.28, "ionisation_energy_eV": 4.61, "electron_affinity_eV": 4.46, "ionisation_energy_hse06_eV": 4.87, "electron_affinity_hse06_eV": 4.38, "work_function_eV": 4.27, "gap_at_face_eV": 0.0, "tensile_surface_stress_averaged_over_directions_N_per_m": 1.6, "outer_atoms_move_out_from_slab_middle_A": {"Sb": -0.48}}, "structure": {"cell": {"a": 5.979, "b": 6.714, "c": 3.214}, "sites": [["Ru", "2a", 0, 0, 0], ["Sb", "4g", 0.1825, 0.3588, 0]], "relaxed_in": "r²SCAN", "starting_structure": "a measured one from the Crystallography Open Database", "slab": {"atoms": 36, "thickness_A": 26.8, "surface_cell": {"a": 3.21, "b": 8.99, "gamma": 90.0}}}, "ground_state": {"method": "r²SCAN", "program": "dft", "energy_above_hull_meV_per_atom": 0, "magnetic_order": "none"}, "notes_on_the_results": {"notes": ["Relaxing moves Sb atoms by up to 1.2 Å, so the values are of a face that has rearranged, and may no longer end as it was cut.", "The face has states of its own at the Fermi level. Moments or a larger reconstruction could open a gap and lower the energy.", "In the slab's middle the Fermi level lies 0.2 eV above the crystal's gap. In a thick crystal, charge would pass between the face and the inside and bend the bands, so the ionisation energy and the affinity may be too high by about as much.", "The band edges in HSE06 rest on its gap for the crystal, of 0.49 eV. In our tests on eight semiconductors of Ru or Ir, HSE06's gaps were 0.3 eV wider than measured on average, and r²SCAN's were the nearer in six.", "HSE06 was run on a mesh that is coarse for a slab with no gap, so its band edges are less sure.", "The remaining notes are on the crystal's structure and ground state.", "In r²SCAN, a gap as narrow as this crystal's is often half the real one, or less."]}, "run_times": {"this_property": ["The learned potential PET-OMat, first guess at the structure, which DFT may not use (6 atoms): 7 s on 4 vCPUs (AMD EPYC).", "The learned potential PET-OMat, screening and relaxations of candidate slabs, 4 runs (at most 128 atoms): from 30 s (1 face) to 3.7 min (14 faces) on 16 vCPUs (AMD EPYC), summing to 5.3 min.", "r²SCAN relaxation in a fixed cell, 10 runs (cell with vacuum): from 21 s (24 atoms, 21 k-points, 7 steps) to 3.7 min (84 atoms, 24 k-points, 5 steps) on 16 vCPUs (AMD EPYC), summing to 12 min.", "r²SCAN relaxation in a fixed cell (12 atoms, 28 k-points, cell with vacuum, 5 steps): 30 s on 4 vCPUs (AMD EPYC).", "r²SCAN single point, 10 runs: from 11 s (6 atoms, 1,890 k-points) to 3.7 min (84 atoms, 45 k-points, cell with vacuum) on 16 vCPUs (AMD EPYC), summing to 11 min.", "r²SCAN single point, 6 runs: from 8 s (6 atoms, 270 k-points) to 43 s (18 atoms, 45 k-points, cell with vacuum) on 4 vCPUs (AMD EPYC), summing to 2.5 min.", "HSE06 single point with band energies, 3 runs (6 atoms, 108 k-points): from 16 s (bands at 7 k-points) to 23 s (bands at 10 k-points) on 16 vCPUs (AMD EPYC), summing to 59 s.", "r²SCAN single point with band energies, 2 runs (6 atoms, bands at 1 k-point): 7 s (108 k-points) and 9 s (225 k-points) on 4 vCPUs (AMD EPYC).", "r²SCAN single point with band energies (18 atoms, 45 k-points, bands at 37 k-points, cell with vacuum): 35 s on 16 vCPUs (AMD EPYC).", "HSE06 single point, 3 runs (cell with vacuum): from 80 s (12 atoms, 15 k-points) to 44 min (24 atoms, 21 k-points) on 16 vCPUs (AMD EPYC), summing to 61 min.", "HSE06 single point (60 atoms, 6 k-points, cell with vacuum): 53 min on 32 vCPUs (AMD EPYC).", "Together these used 53 vCPU-hours.", "These runs were for 4 cuts of its faces together."]}}